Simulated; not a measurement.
{"series": "Core levels after adsorption of AlEt3 on the bare (100) faces of group IV", "what_changes": "the crystal", "about": "These values are gathered from the members' own records, and the series may have further members that aren't given here. A pair of members is compared in the methods that have both. The methods disagree on it if two put it in opposite orders, each by more than any stated margin, and it's otherwise too close to tell if one is within that margin. Signs are counted likewise. A percentage is null where the mean size is within the margin. Agreement between methods doesn't show that they're right.", "quantities": [{"quantity": "Al 2p3/2 binding energy from the clean face's vacuum level, in eV", "methods_and_checks": ["Plane-wave PAW DFT in VASP 6.6.1, as the difference of total energies with and without a core hole, corrected on a surface for the hole's periodic images. Each functional takes the same structure, which r²SCAN+rVV10 in our DFT code relaxed, mostly from a learned potential's proposal. Each element's binding energies are tied to one measured line, so the functionals' agreement on their size shows little, and it's their changes between members that test them. The runs have a frozen core, and on our test molecules r²SCAN's 2p shifts of Al, Si, P and S were on average 6 to 7% larger than all-electron PySCF's, by up to 0.6 eV, and some metals' were off by as large a share or more. A small shift whose initial- and final-state parts nearly cancel can be off by a larger one. A member with unlike atoms of an element gives the sort that its note names. Unless the quantity names an element, that atom can be of another element from one member to the next, as the one that binds comes first. Outside metals each face has its own zero, its vacuum level, so a change of binding energy between faces includes that of their potentials, and spectra wouldn't show it as it stands. Members can differ in their site and coverage, and their own records have the known errors."], "members": [{"member": "bare Si(100), with buckled dimers (p(2×2))", "note": "2p3/2 of Al in AlEt3, bonded to 3 C, and to Si of the surface; its sort is unchecked against measurements", "r²SCAN": 76.6, "HSE06": 76.48, "PBEsol": 76.56}, {"member": "bare Ge(100), with buckled dimers (p(2×2))", "note": "2p3/2 of Al in AlEt3, bonded to 3 C, and to Ge of the surface; its sort is unchecked against measurements", "r²SCAN": 76.36, "HSE06": 76.23, "PBEsol": 76.34}], "agreement": {"margin": 0.1, "all methods": {"on_each_member's_sign": {"agree": 2, "disagree": 0}, "on_each_pair's_order": {"agree": 1, "disagree": 0}}, "HSE06 against r²SCAN": {"on_each_member's_sign": {"agree": 2, "disagree": 0}, "on_each_pair's_order": {"agree": 1, "disagree": 0}, "mean_difference": -0.125, "mean_absolute_difference_as_percent_of_the_mean_size": 0.2, "mean_absolute_difference_in_changes_between_members_as_percent_of_their_mean_size": 4.2}, "PBEsol against r²SCAN": {"on_each_member's_sign": {"agree": 2, "disagree": 0}, "on_each_pair's_order": {"agree": 1, "disagree": 0}, "mean_difference": -0.03, "mean_absolute_difference_as_percent_of_the_mean_size": 0.0, "mean_absolute_difference_in_changes_between_members_as_percent_of_their_mean_size": 8.3}}}, {"quantity": "shift from free AlEt3's Al bonded to 3 C, in eV", "methods_and_checks": ["Plane-wave PAW DFT in VASP 6.6.1, as the difference of total energies with and without a core hole, corrected on a surface for the hole's periodic images. Each functional takes the same structure, which r²SCAN+rVV10 in our DFT code relaxed, mostly from a learned potential's proposal. Each element's binding energies are tied to one measured line, so the functionals' agreement on their size shows little, and it's their changes between members that test them. The runs have a frozen core, and on our test molecules r²SCAN's 2p shifts of Al, Si, P and S were on average 6 to 7% larger than all-electron PySCF's, by up to 0.6 eV, and some metals' were off by as large a share or more. A small shift whose initial- and final-state parts nearly cancel can be off by a larger one. A member with unlike atoms of an element gives the sort that its note names. Unless the quantity names an element, that atom can be of another element from one member to the next, as the one that binds comes first. Outside metals each face has its own zero, its vacuum level, so a change of binding energy between faces includes that of their potentials, and spectra wouldn't show it as it stands. Members can differ in their site and coverage, and their own records have the known errors."], "members": [{"member": "bare Si(100), with buckled dimers (p(2×2))", "note": "2p3/2 of Al in AlEt3, bonded to 3 C, and to Si of the surface; counted from free AlEt3's Al bonded to 3 C; its sort is unchecked against measurements", "r²SCAN": -2.31, "HSE06": -2.4, "PBEsol": -2.31}, {"member": "bare Ge(100), with buckled dimers (p(2×2))", "note": "2p3/2 of Al in AlEt3, bonded to 3 C, and to Ge of the surface; counted from free AlEt3's Al bonded to 3 C; its sort is unchecked against measurements", "r²SCAN": -2.54, "HSE06": -2.64, "PBEsol": -2.54}], "agreement": {"margin": 0.1, "all methods": {"on_each_member's_sign": {"agree": 2, "disagree": 0}, "on_each_pair's_order": {"agree": 1, "disagree": 0}}, "HSE06 against r²SCAN": {"on_each_member's_sign": {"agree": 2, "disagree": 0}, "on_each_pair's_order": {"agree": 1, "disagree": 0}, "mean_difference": -0.095, "mean_absolute_difference_as_percent_of_the_mean_size": 3.9, "mean_absolute_difference_in_changes_between_members_as_percent_of_their_mean_size": 4.3}, "PBEsol against r²SCAN": {"on_each_member's_sign": {"agree": 2, "disagree": 0}, "on_each_pair's_order": {"agree": 1, "disagree": 0}, "mean_difference": 0.0, "mean_absolute_difference_as_percent_of_the_mean_size": 0.0, "mean_absolute_difference_in_changes_between_members_as_percent_of_their_mean_size": 0.0}}}, {"quantity": "C 1s binding energy from the clean face's vacuum level, in eV", "methods_and_checks": ["Plane-wave PAW DFT in VASP 6.6.1, as the difference of total energies with and without a core hole, corrected on a surface for the hole's periodic images. Each functional takes the same structure, which r²SCAN+rVV10 in our DFT code relaxed, mostly from a learned potential's proposal. Each element's binding energies are tied to one measured line, so the functionals' agreement on their size shows little, and it's their changes between members that test them. The runs have a frozen core, and on our test molecules r²SCAN's 2p shifts of Al, Si, P and S were on average 6 to 7% larger than all-electron PySCF's, by up to 0.6 eV, and some metals' were off by as large a share or more. A small shift whose initial- and final-state parts nearly cancel can be off by a larger one. A member with unlike atoms of an element gives the sort that its note names. Unless the quantity names an element, that atom can be of another element from one member to the next, as the one that binds comes first. Outside metals each face has its own zero, its vacuum level, so a change of binding energy between faces includes that of their potentials, and spectra wouldn't show it as it stands. Members can differ in their site and coverage, and their own records have the known errors."], "members": [{"member": "bare Si(100), with buckled dimers (p(2×2))", "note": "1s of C in AlEt3, bonded to 2 H, C and Al; the mean of 2 at 287.93 and 1 at 288.03 in r²SCAN; its sort is unchecked against measurements", "r²SCAN": 287.96, "HSE06": 287.95, "PBEsol": 288.05}, {"member": "bare Ge(100), with buckled dimers (p(2×2))", "note": "1s of C in AlEt3, bonded to 2 H, C and Al; its sort is unchecked against measurements", "r²SCAN": 287.69, "HSE06": 287.66, "PBEsol": 287.79}], "agreement": {"margin": 0.1, "all methods": {"on_each_member's_sign": {"agree": 2, "disagree": 0}, "on_each_pair's_order": {"agree": 1, "disagree": 0}}, "HSE06 against r²SCAN": {"on_each_member's_sign": {"agree": 2, "disagree": 0}, "on_each_pair's_order": {"agree": 1, "disagree": 0}, "mean_difference": -0.02, "mean_absolute_difference_as_percent_of_the_mean_size": 0.0, "mean_absolute_difference_in_changes_between_members_as_percent_of_their_mean_size": 7.4}, "PBEsol against r²SCAN": {"on_each_member's_sign": {"agree": 2, "disagree": 0}, "on_each_pair's_order": {"agree": 1, "disagree": 0}, "mean_difference": 0.095, "mean_absolute_difference_as_percent_of_the_mean_size": 0.0, "mean_absolute_difference_in_changes_between_members_as_percent_of_their_mean_size": 3.7}}}, {"quantity": "shift from free AlEt3's C bonded to 2 H, C and Al, in eV", "methods_and_checks": ["Plane-wave PAW DFT in VASP 6.6.1, as the difference of total energies with and without a core hole, corrected on a surface for the hole's periodic images. Each functional takes the same structure, which r²SCAN+rVV10 in our DFT code relaxed, mostly from a learned potential's proposal. Each element's binding energies are tied to one measured line, so the functionals' agreement on their size shows little, and it's their changes between members that test them. The runs have a frozen core, and on our test molecules r²SCAN's 2p shifts of Al, Si, P and S were on average 6 to 7% larger than all-electron PySCF's, by up to 0.6 eV, and some metals' were off by as large a share or more. A small shift whose initial- and final-state parts nearly cancel can be off by a larger one. A member with unlike atoms of an element gives the sort that its note names. Unless the quantity names an element, that atom can be of another element from one member to the next, as the one that binds comes first. Outside metals each face has its own zero, its vacuum level, so a change of binding energy between faces includes that of their potentials, and spectra wouldn't show it as it stands. Members can differ in their site and coverage, and their own records have the known errors."], "members": [{"member": "bare Si(100), with buckled dimers (p(2×2))", "note": "1s of C in AlEt3, bonded to 2 H, C and Al; the mean of 2 at -1.43 and 1 at -1.33 in r²SCAN; counted from free AlEt3's C bonded to 2 H, C and Al; its sort is unchecked against measurements", "r²SCAN": -1.4, "HSE06": -1.45, "PBEsol": -1.43}, {"member": "bare Ge(100), with buckled dimers (p(2×2))", "note": "1s of C in AlEt3, bonded to 2 H, C and Al; counted from free AlEt3's C bonded to 2 H, C and Al; its sort is unchecked against measurements", "r²SCAN": -1.67, "HSE06": -1.74, "PBEsol": -1.69}], "agreement": {"margin": 0.1, "all methods": {"on_each_member's_sign": {"agree": 2, "disagree": 0}, "on_each_pair's_order": {"agree": 1, "disagree": 0}}, "HSE06 against r²SCAN": {"on_each_member's_sign": {"agree": 2, "disagree": 0}, "on_each_pair's_order": {"agree": 1, "disagree": 0}, "mean_difference": -0.06, "mean_absolute_difference_as_percent_of_the_mean_size": 3.9, "mean_absolute_difference_in_changes_between_members_as_percent_of_their_mean_size": 7.4}, "PBEsol against r²SCAN": {"on_each_member's_sign": {"agree": 2, "disagree": 0}, "on_each_pair's_order": {"agree": 1, "disagree": 0}, "mean_difference": -0.025, "mean_absolute_difference_as_percent_of_the_mean_size": 1.6, "mean_absolute_difference_in_changes_between_members_as_percent_of_their_mean_size": 3.7}}}, {"quantity": "shift from free AlEt3's C bonded to 3 H and C, in eV", "methods_and_checks": ["Plane-wave PAW DFT in VASP 6.6.1, as the difference of total energies with and without a core hole, corrected on a surface for the hole's periodic images. Each functional takes the same structure, which r²SCAN+rVV10 in our DFT code relaxed, mostly from a learned potential's proposal. Each element's binding energies are tied to one measured line, so the functionals' agreement on their size shows little, and it's their changes between members that test them. The runs have a frozen core, and on our test molecules r²SCAN's 2p shifts of Al, Si, P and S were on average 6 to 7% larger than all-electron PySCF's, by up to 0.6 eV, and some metals' were off by as large a share or more. A small shift whose initial- and final-state parts nearly cancel can be off by a larger one. A member with unlike atoms of an element gives the sort that its note names. Unless the quantity names an element, that atom can be of another element from one member to the next, as the one that binds comes first. Outside metals each face has its own zero, its vacuum level, so a change of binding energy between faces includes that of their potentials, and spectra wouldn't show it as it stands. Members can differ in their site and coverage, and their own records have the known errors."], "members": [{"member": "bare Si(100), with buckled dimers (p(2×2))", "note": "1s of C in AlEt3, bonded to 3 H and C; the mean of 2 at -1.39 and 1 at -1.06 in r²SCAN; counted from free AlEt3's C bonded to 3 H and C; its sort is unchecked against measurements", "r²SCAN": -1.28, "HSE06": -1.3, "PBEsol": -1.35}, {"member": "bare Ge(100), with buckled dimers (p(2×2))", "note": "1s of C in AlEt3, bonded to 3 H and C; the mean of 1 at -1.49 and 2 at -1.41 in r²SCAN; counted from free AlEt3's C bonded to 3 H and C; its sort is unchecked against measurements", "r²SCAN": -1.43, "HSE06": -1.46, "PBEsol": -1.48}], "agreement": {"margin": 0.1, "all methods": {"on_each_member's_sign": {"agree": 2, "disagree": 0}, "on_each_pair's_order": {"agree": 1, "disagree": 0}}, "HSE06 against r²SCAN": {"on_each_member's_sign": {"agree": 2, "disagree": 0}, "on_each_pair's_order": {"agree": 1, "disagree": 0}, "mean_difference": -0.025, "mean_absolute_difference_as_percent_of_the_mean_size": 1.8, "mean_absolute_difference_in_changes_between_members_as_percent_of_their_mean_size": 6.7}, "PBEsol against r²SCAN": {"on_each_member's_sign": {"agree": 2, "disagree": 0}, "on_each_pair's_order": {"agree": 1, "disagree": 0}, "mean_difference": -0.06, "mean_absolute_difference_as_percent_of_the_mean_size": 4.4, "mean_absolute_difference_in_changes_between_members_as_percent_of_their_mean_size": 13.3}}}, {"quantity": "shift from the substrate's own line, of a surface atom that the species has changed, in eV", "methods_and_checks": ["Plane-wave PAW DFT in VASP 6.6.1, as the difference of total energies with and without a core hole, corrected on a surface for the hole's periodic images. Each functional takes the same structure, which r²SCAN+rVV10 in our DFT code relaxed, mostly from a learned potential's proposal. Each element's binding energies are tied to one measured line, so the functionals' agreement on their size shows little, and it's their changes between members that test them. The runs have a frozen core, and on our test molecules r²SCAN's 2p shifts of Al, Si, P and S were on average 6 to 7% larger than all-electron PySCF's, by up to 0.6 eV, and some metals' were off by as large a share or more. A small shift whose initial- and final-state parts nearly cancel can be off by a larger one. A member with unlike atoms of an element gives the sort that its note names. Unless the quantity names an element, that atom can be of another element from one member to the next, as the one that binds comes first. Outside metals each face has its own zero, its vacuum level, so a change of binding energy between faces includes that of their potentials, and spectra wouldn't show it as it stands. Members can differ in their site and coverage, and their own records have the known errors."], "members": [{"member": "bare Si(100), with buckled dimers (p(2×2))", "note": "2p3/2 of surface Si bonded to 3 Si, and to Al of the species; its sort is unchecked against measurements", "r²SCAN": -0.4, "HSE06": -0.38, "PBEsol": -0.35}, {"member": "bare Ge(100), with buckled dimers (p(2×2))", "note": "3d5/2 of surface Ge bonded to 3 Ge, and to Al of the species; its sort is unchecked against measurements", "r²SCAN": -0.39, "HSE06": -0.36, "PBEsol": -0.36}], "agreement": {"margin": 0.1, "all methods": {"on_each_member's_sign": {"agree": 2, "disagree": 0}, "on_each_pair's_order": {"agree": 0, "disagree": 0, "too_close_to_tell": 1}}, "HSE06 against r²SCAN": {"on_each_member's_sign": {"agree": 2, "disagree": 0}, "on_each_pair's_order": {"agree": 0, "disagree": 0, "too_close_to_tell": 1}, "mean_difference": 0.025, "mean_absolute_difference_as_percent_of_the_mean_size": 6.3, "mean_absolute_difference_in_changes_between_members_as_percent_of_their_mean_size": null}, "PBEsol against r²SCAN": {"on_each_member's_sign": {"agree": 2, "disagree": 0}, "on_each_pair's_order": {"agree": 0, "disagree": 0, "too_close_to_tell": 1}, "mean_difference": 0.04, "mean_absolute_difference_as_percent_of_the_mean_size": 10.1, "mean_absolute_difference_in_changes_between_members_as_percent_of_their_mean_size": null}}}]}